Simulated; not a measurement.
{"formula": "Li4Nb3V3Sb2O16", "space_group": "Cm", "property": "magnetic ground state among collinear orders", "method": {"name": "r²SCAN+U (U = 1 eV on V)", "program": "dft", "known_error": "On oxides and halides with a U in our tests, it told rightly whether a magnet has a net moment or is an antiferromagnet in 158 of 184, missed measured ordered moments by 0.3 μB on average, and gave an order to 10 of 11 that really have none."}, "notes": ["The moments are spins alone, and a site's is that within a sphere whose radius is about 0.4 of its atom's shortest bond.", "A label such as Nb2 counts that element's sites, in the structure's order.", "The values with spin–orbit coupling rest on a further run, with no atom moved and the spins started along c. All the others leave it out.", "In our tests on oxides, the gap in r²SCAN with a U missed measured ones by 0.5 eV on average, and was about as often too wide as too narrow."], "caution": "Some of these results are doubtful; see the notes after them.", "values": {"magnetic_order": "ferrimagnetic", "kind_of_order_is_decided_in_this_method": false, "net_moment_μB_per_formula_unit": 2.0, "magnetisation_T": 0.07, "site_moments_μB": {"Nb2": -0.13, "V1": 1.99, "V2": [1.45, -1.45]}, "with_spin_orbit": {"sizes_of_spin_moments_μB": {"V": {"from": 1.45, "to": 1.99}}, "net_spin_moment_μB_per_formula_unit": 2.0}, "without_it_on_the_same_k_points": {"sizes_of_spin_moments_μB": {"V": {"from": 1.45, "to": 1.99}}, "net_spin_moment_μB_per_formula_unit": 2.0}, "list_of_orders": [{"order": "spins opposed in none of the V2–V2 pairs at 2.90 Å, none at 3.11 Å, none at 5.20 Å, none of the V1–V2 pairs at 5.60 Å and all at 5.68 Å", "energy_meV_per_magnetic_atom": -0.3}, {"order": "spins opposed in none of the V2–V2 pairs at 2.90 Å, none at 3.11 Å, none at 5.20 Å, all of the V1–V2 pairs at 5.60 Å and all at 5.68 Å", "energy_meV_per_magnetic_atom": -0.2}, {"order": "spins opposed in none of the V2–V2 pairs at 2.90 Å, none at 3.11 Å, none at 5.20 Å, all of the V1–V2 pairs at 5.60 Å and none at 5.68 Å", "energy_meV_per_magnetic_atom": 0.0}, {"order": "parallel spins", "energy_meV_per_magnetic_atom": 0}, {"order": "the ground state's order (spins opposed in all of the V2–V2 pairs at 2.90 Å, all at 3.11 Å, all at 5.20 Å, half of the V1–V2 pairs at 5.60 Å and half at 5.68 Å)", "energy_meV_per_magnetic_atom": 0.2}]}, "structure": {"cell": {"a": 10.395, "b": 6.008, "c": 10.673, "beta": 90.88}, "sites": [["Li", "2a", 0, 0, 0], ["Li", "2a", 0.0014, 0, 0.498], ["Li", "2a", 0.3343, 0, 0.0902], ["Li", "2a", 0.6634, 0, 0.606], ["Nb", "2a", 0.1767, 0, 0.7658], ["Nb", "4b", 0.0974, 0.2666, 0.2692], ["V", "2a", 0.8311, 0, 0.2794], ["V", "4b", 0.4189, 0.2407, 0.7766], ["Sb", "2a", 0.3451, 0, 0.4759], ["Sb", "2a", 0.6733, 0, 0.9706], ["O", "2a", 0.0036, 0, 0.1814], ["O", "2a", 0.0069, 0, 0.6787], ["O", "2a", 0.1618, 0, 0.3866], ["O", "2a", 0.3257, 0, 0.8852], ["O", "2a", 0.4918, 0, 0.6827], ["O", "2a", 0.5059, 0, 0.1655], ["O", "2a", 0.6658, 0, 0.3957], ["O", "2a", 0.8454, 0, 0.8808], ["O", "4b", 0.0799, 0.233, 0.886], ["O", "4b", 0.2434, 0.2459, 0.1705], ["O", "4b", 0.2523, 0.239, 0.6772], ["O", "4b", 0.4292, 0.2573, 0.3859]], "relaxed_in": "r²SCAN+U (U = 1 eV on V)", "starting_structure": "a calculated one from the Materials Project"}, "ground_state": {"method": "r²SCAN+U", "program": "dft", "energy_above_hull_meV_per_atom": 134}, "notes_on_the_results": {"notes": ["A second start reached a lower form with another magnetic state, so the kind of order isn't decided.", "By their coarse meshes of k-points, the list's energies can be several meV off.", "Started from a learned potential's guess instead, DFT relaxes the crystal into another form, with space group Cm and 12.16 Å³ per atom, which is 9 meV per atom lower, and which the energy above the hull doesn't count. That form is antiferromagnetic, with moments of up to 2.13 μB within atomic spheres.", "The magnetic order is undecided, since most of the net moment is that of V spins, alone or in chains or layers, on which the other spins' couplings largely cancel, and no order was obtained that differs only in that these alternate. The values are for the one that ends lowest. Spins are opposed in all of the V2–V2 pairs at 2.89 Å and in all at 3.12 Å.", "This is the lowest state found from 14 collinear starts. The list's distances and energies, per V, are from rougher runs with fewer k-points, on the structure relaxed from parallel spins. With the two compared states relaxed and with the full k-points, this state lies 3.8 meV per V below parallel spins. The order that is lowest in the list has no final run to set against this one, so the pattern of the opposed spins is in doubt. The list leaves out further states, from +0.9 up.", "The electrons with a U may settle in several states, and this is the lowest that a search found in this cell."]}}